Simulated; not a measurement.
{"formula": "Sr2YAg5S6", "space_group": "C2/m", "property": "electric field gradients and quadrupole couplings", "method": {"name": "r²SCAN", "program": "dft", "known_error": "In our tests on 74 crystals, 83 quadrupole couplings of various elements lay typically 10% from the measured ones, and within 25% four times in five, though small ones can be far off."}, "notes": ["The gradients are for atoms at rest. Vzz is the tensor's principal value of largest size. A coupling is the size of eQVzz/h, for the isotope's tabulated quadrupole moment Q (Stone, IAEA, INDC(NDS)-0833, 2021). A site's number counts its element's sites in the structure's order.", "The remaining notes are on the crystal's structure and ground state.", "r²SCAN puts Cu's and Ag's filled d levels too high, so such a compound's gap is typically 0.6 to 1.1 eV too narrow, and can close."], "caution": "Some of these results are doubtful; see the notes after them.", "structure": {"cell": {"a": 13.724, "b": 4.048, "c": 11.226, "beta": 96.6}, "sites": [["Ag", "2a", 0, 0, 0], ["Ag", "4i", 0.0122, 0, 0.2509], ["Ag", "4i", 0.3479, 0, 0.0415], ["Sr", "4i", 0.2568, 0, 0.6953], ["Y", "2d", 0, 0.5, 0.5], ["S", "4i", 0.1289, 0, 0.4504], ["S", "4i", 0.1579, 0, 0.1135], ["S", "4i", 0.3998, 0, 0.271]], "relaxed_in": "r²SCAN", "starting_structure": "a calculated one, made by putting other elements into a structure from the Materials Project or the Crystallography Open Database and relaxing it with the learned potential PET-OMat"}, "values": {"sites": {"Ag1": {"Vzz_1e21_V_per_m2": -16.0, "asymmetry": 0.24}, "Ag2": {"Vzz_1e21_V_per_m2": 2.73, "asymmetry": 0.75}, "Ag3": {"Vzz_1e21_V_per_m2": 7.43, "asymmetry": 0.7}, "Sr": {"Vzz_1e21_V_per_m2": -1.43, "asymmetry": 0.82, "isotope": "87Sr", "quadrupole_coupling_size_MHz": 10.5, "highest_NQR_line_MHz": 1.66}, "Y": {"Vzz_1e21_V_per_m2": 2.5, "asymmetry": 0.19}, "S1": {"Vzz_1e21_V_per_m2": 2.57, "asymmetry": 0.41, "Vzz_axis": "towards a neighbouring Ag", "isotope": "33S", "quadrupole_coupling_size_MHz": 4.31, "highest_NQR_line_MHz": 2.21}, "S2": {"Vzz_1e21_V_per_m2": -4.41, "asymmetry": 0.95, "Vzz_axis": "along b", "isotope": "33S", "quadrupole_coupling_size_MHz": 7.4, "highest_NQR_line_MHz": 4.22}, "S3": {"Vzz_1e21_V_per_m2": 1.13, "asymmetry": 0.86, "Vzz_axis": "at 76° to its shortest bond (to Ag)", "isotope": "33S", "quadrupole_coupling_size_MHz": 1.9, "highest_NQR_line_MHz": 1.06}}}, "ground_state": {"method": "r²SCAN", "program": "dft", "energy_above_hull_meV_per_atom": 0, "magnetic_order": "none"}, "notes_on_the_results": {"notes": ["By Löwdin's projections, S1's p orbital along the axis of Vzz holds 1.61 electrons, and the two across it 1.63 each on average; S2's p orbital along the axis of Vzz holds 1.71 electrons, and the two across it 1.62 each on average; S3's p orbital along the axis of Vzz holds 1.63 electrons, and the two across it 1.65 each on average. These counts move charge from anions to cations, so they compare only between sites with like neighbours, and to about 0.03 electron. In our tests an imbalance of under 0.2 electron followed the gradient poorly.", "Where the asymmetry is near 1, Vzz's sign and axis say little."]}, "run_times": {"this_property": ["r²SCAN single point with electric field gradients (14 atoms, 144 k-points): 7 s on 16 vCPUs (AMD EPYC).", "r²SCAN single point (14 atoms, 144 k-points): 11 s on 16 vCPUs (AMD EPYC).", "Together these used 4.8 vCPU-minutes."]}}